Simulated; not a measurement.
{"formula": "Zn2SiO4", "space_group": "Pnma", "property": "pair of antisites", "of": {"defect": "Si and Zn on each other's sites", "charge": 0}, "method": {"name": "r²SCAN supercell, relaxed in a fixed cell", "program": "dft", "known_error": "It wasn't checked against measurement; in seven tests a larger cell changed it by up to 0.34 eV, and may change it by more where the two atoms aren't neighbours or leave their sites."}, "notes": ["Two nearby atoms of unlike elements, from among Si and Zn, were exchanged in a supercell of 112 atoms that repeats every 12.1 Å, and all atoms were relaxed in the fixed cell.", "Only the neutral defect was calculated, though in a crystal with a gap a charged one may cost less.", "The remaining notes are on the crystal's structure and ground state.", "The measured crystal that matches it was made under high pressure, and may be only metastable at normal pressure.", "A real form can lie above another if it is made at high pressure or temperature. DFT can also misrank two forms, as r²SCAN puts rutile above anatase, and hcp Co above bcc.", "The gap in r²SCAN is typically 20 to 30% too narrow, by our tests."], "caution": "The crystal's structure or ground state is in some doubt; see the notes after the results.", "values": {"energy_to_exchange_two_nearby_atoms_eV": 3.54}, "structure": {"cell": {"a": 10.279, "b": 6.657, "c": 5.064}, "sites": [["Zn", "8d", 0.156, 0.0004, 0.1755], ["Si", "4c", 0.4079, 0.25, 0.1767], ["O", "4c", 0.0606, 0.25, 0.2383], ["O", "4c", 0.3878, 0.25, 0.8567], ["O", "8d", 0.1629, 0.5497, 0.795]], "relaxed_in": "r²SCAN", "starting_structure": "a measured one from the Crystallography Open Database"}, "ground_state": {"method": "r²SCAN", "program": "dft", "energy_above_hull_meV_per_atom": 14, "magnetic_order": "none"}, "notes_on_the_results": {"notes": ["The cheapest pair is Si–Zn (3.08 Å), whose exchange takes 3.54 eV.", "The mean distance to the atoms that were nearest to each site goes from 1.63 to 1.92 Å with Zn on Si's site (4 O, which end at 1.85 to 2.06 Å) and from 1.96 to 1.65 Å with Si on Zn's site (4 O). The distances that shorten by 0.4 Å or more, to under 3.6 Å, are 2 O–O from 3.11 to 2.66 Å, 3 O–O from 3.18 to 2.68 Å, 1 O–Si from 4.01 to 3.60 Å and 1 O–O from 3.42 to 2.77 Å.", "The crystal's gap in r²SCAN is 3.37 eV, and the swap leaves 6.0 electrons in it, about 0.5 eV above the valence band, and 4.0 electrons in it, about 1.1 eV above the valence band. Further filled levels lie up to about 0.3 eV above the valence band.", "A learned potential (PET-OMat) gave DFT its first guesses. It also pushed the atoms around this pair to look for other minima, and the lowest that it reached in that way led DFT to the same energy as another starting structure. Also relaxed: Si–Zn (3.11 Å), 0.16 eV higher; Si–Zn (3.10 Å), 0.20 eV higher; Si–Zn (3.13 Å), 0.21 eV higher.", "The remaining notes are on the crystal's structure and ground state.", "The crystal lies 14 meV per atom above another structure of this formula, a measured one (COD 9007627) in space group R-3."]}, "run_times": {"this_property": ["The learned potential PET-OMat, relaxations of a supercell with an antisite pair (112 atoms, 4 defect positions): 75 s on 16 vCPUs (Intel Xeon).", "r²SCAN relaxation in a fixed cell, 6 runs (112 atoms, 4 k-points): from 30 s (5 steps) to 37 s (6 steps) on 16 vCPUs (AMD EPYC), summing to 3.3 min.", "r²SCAN single point, 11 runs (112 atoms): from 33 s (4 k-points, spin-polarised) to 92 s (16 k-points) on 16 vCPUs (AMD EPYC), summing to 8.2 min.", "r²SCAN single point, 2 runs (28 atoms): 10 s (16 k-points) and 17 s (64 k-points) on 4 vCPUs (AMD EPYC).", "Together these used 3.4 vCPU-hours.", "Its runs, timed or not, include those on the perfect crystal."]}}